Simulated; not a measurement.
{"material": "amorphous SiO₂/largely crystalline HfO₂ with an oxide layer of 75% Sr and 25% Ta", "family": "dipole layers between amorphous silica and largely crystalline hafnia", "design": {"dopant": "Sr", "codopant": "Ta", "share": 25}, "added_cations_1e14_per_cm2": {"Sr": 5.44, "Ta": 1.81}, "method": "Learned potentials made this structure. NEP89 quenched the two films, and PET-MAD relaxed them, and then, with every mass set to 25 u, melted the middle of the stack at 5000 K, held it at 3200 K for 4.5 ps, cooled it to 1400 K in 9 ps and then to 100 K, and relaxed it. r²SCAN at 500 eV (PAW, Γ point, dipole correction) then relaxed it for up to 12 steps, towards 0.12 eV/Å. Atoms tagged 0 stayed where the potentials put them, and those tagged 2 moved as one body. The undoped stacks' and crystalline oxides' values were calculated beforehand in the DFT code, with the same PAW files. A threshold shift is the vacuum step of a blank, which is the same stack with a layer of HfO₂, less this stack's.", "check_against_measurements": "This method missed its check: for six elements, differences between mean shifts were 0.32 V off, where 0.25 was allowed and predicting no change gives 0.44. That supports a large change's direction, and not its size. The other quantities are unchecked. Measured with Sr alone, in other stacks: the most negative of five caps of unknown dose (Kirsch et al., Applied Physics Letters, 2008), whose shifts were 0.25 to 0.6 V in size (Sivasubramani et al., VLSI Symposium 2007).", "limits": "There is no silicon channel, gate metal or fixed charge, and the layer was put at the interface by hand. The potentials have no explicit long-range electrostatics. PET-MAD's energies favour large dipoles more than r²SCAN's do, so it probably exaggerates differences between layers. The slab's free faces can set its gap. The melt's height is fixed by an assumed volume for each oxide, which the added thickness mostly repeats.", "note": "This is one small glass. Its step scatters from glass to glass by 0.6 to 1.2 V, depending on the layer, so only the mean of many is a prediction. A state's shares are as the DFT code divides it among the atoms, and another division would give other shares.", "zero_of_the_shifts": "The blank only adds HfO₂ to HfO₂, which should shift nothing, yet its vacuum step lies 0.26 ± 0.05 V from that of the stack with no layer, for an unknown cause. So the zero of these shifts is unsure by about that much, and those from the blank were mostly more negative than the measured ones.", "threshold_shift_of_all_cells_V": {"mean": -0.908, "standard_error": 0.078, "cells": 128, "mean_from_the_stack_with_no_layer": -0.643}, "r2SCAN": {"vacuum_step_hafnia_less_silica_eV": -1.308, "slab_gap_eV": 3.793, "highest_filled_state_shares": {"O": 0.94, "Si": 0.02, "Hf": 0.01, "Sr": 0.02, "Ta": 0.0}, "lowest_empty_state_shares": {"O": 0.4, "Si": 0.0, "Hf": 0.6, "Sr": 0.0, "Ta": 0.0}, "threshold_shift_V": -0.087, "largest_force_left_eV_per_angstrom": 0.068, "dopants": {"Sr": {"effective_coordination_number": 5.28, "oxygen_bond_angstrom": 2.546, "share_of_its_oxygens_on_Si": 0.54, "share_of_its_oxygens_on_Hf": 0.38}, "Ta": {"effective_coordination_number": 3.98, "oxygen_bond_angstrom": 1.876, "share_of_its_oxygens_on_Si": 0.0, "share_of_its_oxygens_on_Hf": 0.5}}, "Si_O_Si_bridges": 44, "oxygens_on_one_Si": 8, "O_O_bonds": 0}, "structure_from_the_learned_potentials": {"cell_angstrom": [10.5, 10.5, 29.0], "elements": "O O Si O Si O O O O O Si Si O O O O O O O Si O O Si O O O O O Si O O O O Si O Si O Si O O Si O O O Si O O O Si O Si Si Si Si Si O O O O O O O O O Si Si Si Si O Si O Si O O O Hf O O O O O O O Hf Hf O O O O O Hf Hf O O O O O O Hf Hf O O Hf O Hf O O Hf Hf O Hf Hf O O Hf O Hf O O Hf O O O O O O Hf O Hf O O Hf O O O Hf O Hf Hf O O Hf Hf O O Sr O O O O Sr Ta Sr O O Sr O O Sr Sr Ta O O", "tags": "1110110010000111110001001100101010111010100110110100000000110000011111112122121211122221112122111121111112211221122212222121222211221112112221121111111111111111111", "positions_angstrom": [[1.562, 3.484, 11.557], [10.246, 4.733, 9.408], [2.398, 0.274, 9.309], [2.556, 7.418, 8.547], [0.655, 2.069, 11.068], [5.427, 3.084, 11.712], [2.048, 0.667, 7.72], [3.734, 3.728, 5.786], [1.434, 9.546, 9.711], [0.396, 8.59, 7.502], [4.088, 7.032, 8.196], [5.14, 9.681, 6.667], [4.251, 5.845, 7.109], [0.071, 1.604, 12.448], [3.895, 5.475, 20.193], [7.827, 4.012, 12.185], [0.084, 7.383, 9.654], [0.787, 5.88, 11.555], [7.866, 5.01, 7.397], [4.957, 4.532, 6.47], [5.914, 10.472, 7.869], [8.307, 10.47, 9.062], [1.022, 4.642, 8.36], [4.654, 8.32, 7.406], [7.563, 1.789, 10.696], [6.243, 8.966, 9.979], [7.579, 8.41, 7.698], [7.849, 2.363, 8.136], [6.918, 2.646, 11.894], [9.134, 9.117, 5.625], [10.04, 1.98, 9.828], [1.551, 3.405, 7.448], [7.102, 4.429, 9.725], [1.189, 8.236, 8.85], [5.428, 0.035, 11.907], [10.119, 6.056, 10.403], [4.324, 8.119, 11.487], [7.139, 3.821, 8.216], [3.422, 5.597, 11.65], [9.204, 5.132, 5.254], [2.047, 4.956, 11.046], [6.347, 9.361, 5.592], [3.873, 10.435, 5.994], [2.234, 4.929, 9.421], [4.937, 9.491, 10.794], [7.524, 7.031, 5.511], [6.09, 6.036, 11.674], [2.012, 1.429, 10.363], [2.306, 0.413, 6.136], [3.887, 10.242, 9.77], [7.704, 5.474, 5.848], [7.001, 9.549, 8.692], [0.225, 5.644, 5.642], [2.143, 3.384, 5.906], [7.676, 8.526, 6.072], [5.615, 3.677, 7.687], [6.231, 4.824, 5.442], [2.024, 1.841, 5.403], [4.82, 6.516, 9.512], [7.086, 9.643, 13.965], [0.423, 7.21, 5.186], [0.58, 5.734, 7.235], [1.295, 9.807, 5.47], [1.266, 4.502, 5.077], [0.193, 8.676, 5.91], [4.668, 6.552, 11.117], [7.366, 5.182, 11.131], [8.5, 1.541, 9.429], [8.636, 6.187, 10.976], [6.189, 0.311, 13.369], [4.432, 3.752, 15.096], [9.114, 6.476, 15.637], [9.147, 6.841, 22.088], [1.953, 0.363, 18.268], [7.397, 9.593, 23.862], [5.65, 8.304, 23.482], [3.844, 0.193, 20.153], [2.151, 4.321, 21.898], [2.148, 5.301, 18.231], [3.901, 1.911, 23.921], [7.511, 8.144, 19.676], [9.108, 5.643, 18.488], [5.65, 5.336, 18.228], [9.153, 3.062, 23.486], [0.399, 0.477, 22.388], [5.655, 4.312, 21.902], [0.403, 1.911, 23.915], [9.052, 2.708, 18.209], [8.782, 4.932, 15.269], [7.381, 2.926, 19.999], [9.148, 8.305, 23.481], [9.09, 9.392, 19.899], [3.894, 9.595, 23.856], [7.398, 7.153, 23.909], [5.682, 2.644, 18.102], [0.348, 0.19, 20.264], [3.884, 2.888, 19.964], [3.868, 8.198, 20.009], [7.399, 5.722, 22.382], [7.386, 1.42, 18.376], [7.401, 0.175, 20.277], [5.541, 7.918, 18.118], [5.63, 9.245, 19.8], [2.786, 2.926, 17.514], [2.127, 9.357, 19.708], [3.896, 7.155, 23.908], [3.899, 4.35, 23.854], [2.227, 4.036, 19.808], [0.119, 1.381, 18.451], [0.394, 9.596, 23.853], [3.897, 5.724, 22.382], [7.233, 6.594, 18.382], [7.323, 5.437, 20.243], [7.403, 1.909, 23.923], [3.9, 0.477, 22.394], [0.401, 4.352, 23.85], [3.89, 6.717, 18.476], [5.653, 9.563, 21.904], [2.15, 6.843, 22.084], [5.653, 3.059, 23.489], [2.152, 1.591, 22.1], [9.103, 0.017, 18.27], [5.649, 6.837, 22.092], [2.117, 1.95, 14.684], [2.146, 9.567, 21.898], [9.151, 4.316, 21.899], [2.152, 3.063, 23.484], [5.652, 1.588, 22.107], [4.03, 1.423, 18.416], [0.543, 2.929, 19.719], [9.15, 1.591, 22.102], [7.4, 0.474, 22.395], [0.48, 5.419, 20.254], [0.196, 8.193, 19.652], [1.486, 9.614, 15.119], [2.148, 8.307, 23.478], [7.9, 7.165, 16.566], [5.68, 4.002, 19.775], [0.398, 5.726, 22.376], [7.404, 4.349, 23.857], [9.143, 9.566, 21.902], [9.104, 4.086, 19.77], [0.539, 6.566, 18.476], [0.399, 7.156, 23.904], [3.804, 0.454, 16.634], [5.769, 9.645, 16.084], [7.424, 1.104, 16.427], [9.575, 7.517, 14.481], [1.738, 4.746, 15.008], [0.024, 6.613, 16.575], [6.732, 3.188, 15.423], [2.028, 0.655, 15.951], [10.486, 3.247, 14.317], [4.986, 0.738, 14.311], [7.155, 1.693, 13.225], [3.657, 2.284, 12.931], [5.706, 0.103, 18.371], [0.257, 1.326, 16.434], [1.528, 7.22, 14.742], [9.26, 9.912, 14.938], [3.112, 4.386, 16.167], [2.192, 7.91, 18.194], [3.703, 6.182, 16.438]]}, "structure_after_r2SCAN": {"cell_angstrom": [10.5, 10.5, 29.0], "elements": "O O Si O Si O O O O O Si Si O O O O O O O Si O O Si O O O O O Si O O O O Si O Si O Si O O Si O O O Si O O O Si O Si Si Si Si Si O O O O O O O O O Si Si Si Si O Si O Si O O O Hf O O O O O O O Hf Hf O O O O O Hf Hf O O O O O O Hf Hf O O Hf O Hf O O Hf Hf O Hf Hf O O Hf O Hf O O Hf O O O O O O Hf O Hf O O Hf O O O Hf O Hf Hf O O Hf Hf O O Sr O O O O Sr Ta Sr O O Sr O O Sr Sr Ta O O", "tags": "1110110010000111110001001100101010111010100110110100000000110000011111112122121211122221112122111121111112211221122212222121222211221112112221121111111111111111111", "positions_angstrom": [[1.547, 3.457, 11.455], [10.256, 4.712, 9.411], [2.387, 0.251, 9.292], [2.556, 7.418, 8.547], [0.618, 2.09, 10.967], [5.233, 2.815, 12.066], [2.048, 0.667, 7.72], [3.734, 3.728, 5.786], [1.408, 9.543, 9.716], [0.396, 8.59, 7.502], [4.088, 7.032, 8.196], [5.14, 9.681, 6.667], [4.251, 5.845, 7.109], [0.038, 1.551, 12.301], [3.115, 4.544, 20.095], [7.687, 3.856, 12.209], [0.091, 7.353, 9.663], [0.816, 5.855, 11.568], [7.866, 5.01, 7.397], [4.957, 4.532, 6.47], [5.914, 10.472, 7.869], [8.284, 10.471, 9.096], [1.022, 4.642, 8.36], [4.654, 8.32, 7.406], [7.405, 1.771, 10.687], [6.231, 8.943, 9.962], [7.579, 8.41, 7.698], [7.849, 2.363, 8.136], [6.762, 2.486, 12.004], [9.134, 9.117, 5.625], [9.965, 2.018, 9.776], [1.551, 3.405, 7.448], [7.085, 4.399, 9.736], [1.189, 8.236, 8.85], [5.323, -0.051, 11.911], [10.132, 6.022, 10.416], [4.317, 8.05, 11.464], [7.139, 3.821, 8.216], [3.441, 5.541, 11.625], [9.204, 5.132, 5.254], [2.069, 4.921, 11.019], [6.347, 9.361, 5.592], [3.873, 10.435, 5.994], [2.241, 4.955, 9.397], [4.905, 9.423, 10.764], [7.524, 7.031, 5.511], [6.09, 5.961, 11.677], [1.983, 1.428, 10.296], [2.306, 0.413, 6.136], [3.86, 10.183, 9.747], [7.704, 5.474, 5.848], [7.001, 9.549, 8.692], [0.225, 5.644, 5.642], [2.143, 3.384, 5.906], [7.676, 8.526, 6.072], [5.615, 3.677, 7.687], [6.231, 4.824, 5.442], [2.024, 1.841, 5.403], [4.836, 6.493, 9.496], [6.794, 9.281, 13.906], [0.423, 7.21, 5.186], [0.58, 5.734, 7.235], [1.295, 9.807, 5.47], [1.266, 4.502, 5.077], [0.193, 8.676, 5.91], [4.683, 6.492, 11.102], [7.367, 5.078, 11.178], [8.422, 1.549, 9.462], [8.668, 6.054, 11.052], [6.08, 0.095, 13.384], [3.59, 3.003, 15.176], [8.334, 5.601, 15.618], [8.355, 5.897, 22.006], [1.22, -0.586, 18.181], [6.605, 8.65, 23.779], [4.858, 7.361, 23.4], [3.074, -0.734, 20.069], [1.359, 3.377, 21.816], [1.35, 4.36, 18.142], [3.109, 0.967, 23.838], [6.74, 7.233, 19.598], [8.328, 4.725, 18.402], [4.884, 4.414, 18.097], [8.361, 2.118, 23.404], [-0.393, -0.467, 22.305], [4.863, 3.369, 21.819], [-0.389, 0.967, 23.833], [8.306, 1.777, 18.183], [7.954, 4.053, 15.398], [6.599, 2.029, 19.939], [8.356, 7.362, 23.398], [8.324, 8.466, 19.816], [3.102, 8.651, 23.774], [6.606, 6.21, 23.826], [4.906, 1.73, 18.048], [-0.432, -0.727, 20.178], [3.11, 1.953, 19.888], [3.104, 7.283, 19.948], [6.607, 4.778, 22.3], [6.613, 0.514, 18.372], [6.63, -0.747, 20.187], [4.769, 7.0, 18.054], [4.855, 8.331, 19.701], [1.937, 1.99, 17.484], [1.355, 8.431, 19.646], [3.104, 6.212, 23.826], [3.107, 3.407, 23.772], [1.455, 3.093, 19.731], [-0.612, 0.472, 18.386], [-0.398, 8.653, 23.77], [3.105, 4.78, 22.3], [6.457, 5.701, 18.302], [6.521, 4.533, 20.15], [6.611, 0.965, 23.841], [3.108, -0.467, 22.312], [-0.391, 3.408, 23.767], [3.122, 5.834, 18.396], [4.861, 8.62, 21.821], [1.358, 5.9, 22.002], [4.861, 2.116, 23.406], [1.36, 0.648, 22.018], [8.389, -0.929, 18.163], [4.857, 5.894, 22.009], [1.502, 0.92, 14.506], [1.354, 8.623, 21.816], [8.359, 3.372, 21.816], [1.36, 2.119, 23.402], [4.86, 0.644, 22.024], [3.249, 0.496, 18.335], [-0.22, 1.994, 19.681], [8.358, 0.648, 22.02], [6.608, -0.47, 22.313], [-0.311, 4.484, 20.172], [-0.594, 7.26, 19.61], [0.7, 8.658, 15.115], [1.356, 7.364, 23.395], [7.172, 6.408, 16.537], [4.891, 3.099, 19.684], [-0.394, 4.782, 22.294], [6.612, 3.406, 23.774], [8.351, 8.623, 21.819], [8.337, 3.177, 19.693], [-0.24, 5.66, 18.417], [-0.393, 6.212, 23.822], [3.091, -0.395, 16.471], [5.107, 9.038, 15.827], [6.731, 0.257, 16.449], [8.76, 6.54, 14.378], [0.843, 3.814, 15.021], [-0.752, 5.846, 16.529], [5.915, 2.483, 15.6], [1.29, -0.254, 15.84], [9.592, 2.252, 14.352], [4.871, 0.557, 14.329], [7.144, 1.416, 13.253], [3.235, 1.831, 12.981], [4.928, -0.816, 18.261], [-0.463, 0.457, 16.351], [0.671, 6.294, 14.495], [8.557, 8.84, 15.442], [2.206, 3.564, 16.204], [1.404, 6.986, 18.186], [2.799, 5.376, 16.382]]}, "run_times": ["melt and quench of 2 cells with the learned potential PET-MAD, 64 runs (163 atoms): 2,571 to 5,003 s each on 4 vCPUs (AMD EPYC, Intel Xeon).", "r²SCAN relaxation, 128 runs (163 atoms): 130 to 856 s each on 16 vCPUs (AMD EPYC, Intel Xeon).", "HSE06 single point, 4 runs (163 atoms): 419 to 709 s each on 16 vCPUs (AMD EPYC, Intel Xeon)."]}